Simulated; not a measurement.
{"formula": "MgRhCuGa", "space_group": "F-43m", "property": "relaxed structure and formation energy", "method": {"name": "r²SCAN", "program": "dft", "known_error": "On alloys and other crystals with few anions or none in our tests, it missed measured formation enthalpies by 0.05 eV per atom and volumes by 1.5% on average. Its competing phases and elements may have used any of our builds. Put on one zero, their energies agreed within 0.13 meV per atom in nine of ten, but about one magnetic run in fifty ended in another state."}, "notes": ["A learned potential took the relaxation's first steps, and DFT finished it. No distortion of lower symmetry was looked for, except any that an order of spins or orbitals brings, so the crystal may be unstable against one.", "The hull is built from a list of measured and predicted phases of these elements, in the same method. Most of those were relaxed by a learned potential and then loosely by DFT, which in a few left the potential's cell as it was.", "In our tests the cohesive energies of 22 transition metals missed by 0.4 eV per atom on average, and a compound carries its elements' errors in proportion.", "The states at the Fermi level are averaged over about 0.1 eV.", "The formation energy is relative to hcp Mg, fcc Rh, fcc Cu and α-Ga.", "Our list of phases has no other structure of this formula, so none was compared."], "structure": {"cell": {"a": 6.055}, "sites": [["Mg", "4a", 0, 0, 0], ["Rh", "4c", 0.25, 0.25, 0.25], ["Cu", "4d", 0.75, 0.75, 0.75], ["Ga", "4b", 0.5, 0.5, 0.5]], "relaxed_in": "r²SCAN", "before_relaxation": {"source": "a calculated one from the Alexandria database", "space_group": "F-43m", "cell": {"a": 6.124}, "sites": [["Mg", "4a", 0, 0, 0], ["Rh", "4c", 0.25, 0.25, 0.25], ["Cu", "4d", 0.75, 0.75, 0.75], ["Ga", "4b", 0.5, 0.5, 0.5]]}}, "values": {"formation_energy_eV_per_atom": -0.399, "energy_above_hull_meV_per_atom": 109, "cohesive_energy_eV_per_atom": 3.87, "band_gap_eV": 0.0, "states_at_fermi_level_per_eV_per_atom": 0.42, "unenhanced_sommerfeld_coefficient_mJ_per_K2_per_mol_of_atoms": 0.99, "density_g_per_cm3": 7.79, "volume_Å3_per_atom": 13.88, "magnetic_order": "none", "dimensions_of_bonding": 3, "is_polar": false, "nearest_neighbours_Å": {"Mg–Cu": 2.62, "Rh–Ga": 2.62}, "neighbours": {"Mg": "4 Cu at 2.62 Å, 4 Rh at 2.62 Å and 6 Ga at 3.03 Å", "Rh": "4 Ga at 2.62 Å, 4 Mg at 2.62 Å and 6 Cu at 3.03 Å", "Cu": "4 Mg at 2.62 Å, 4 Ga at 2.62 Å and 6 Rh at 3.03 Å", "Ga": "4 Rh at 2.62 Å, 4 Cu at 2.62 Å and 6 Mg at 3.03 Å"}, "lowest_mixture_of_other_formulas": [{"formula": "Mg2Cu3Ga", "space_group": "P6_3/mmc", "share_of_atoms": 0.5, "formation_energy_eV_per_atom": -0.238, "structure_is_from": "Alexandria"}, {"formula": "MgRh3Ga2", "space_group": "P-3m1", "share_of_atoms": 0.5, "formation_energy_eV_per_atom": -0.778, "structure_is_by_analogy": true}], "energy_above_that_mixture_meV_per_atom": 109}, "notes_on_the_results": {"notes": ["No lower state came from starting with parallel or opposed spins."]}, "run_times": {"relaxation_and_ground_state": ["The learned potential PET-MAD, first guess at the structure, which DFT may not use (4 atoms): 12 s on 4 vCPUs (Intel Xeon).", "r²SCAN single point, 7 runs: from 5 s (4 atoms, 8×8×8 k-mesh, light settings) to 28 s (8 atoms, 256 k-points, spin-polarised, light settings) on 4 vCPUs (Intel Xeon), summing to 92 s.", "r²SCAN relaxation, 2 runs (4 atoms, 4 steps): 6 s (9×9×9 k-mesh) and 16 s (16×16×16 k-mesh) on 4 vCPUs (Intel Xeon).", "r²SCAN single point with band energies (4 atoms, 9×9×9 k-mesh, bands at 132 k-points): 17 s on 4 vCPUs (Intel Xeon).", "Together these used 9.5 vCPU-minutes."]}}